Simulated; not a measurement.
{"formula": "C3H7BaN3O3S3", "space_group": "P2_1/c", "property": "Bader charges", "method": {"name": "r²SCAN+rVV10, with Bader's analysis of the density", "program": "our DFT code", "known_error": "In our tests on over 100 crystals, our DFT code's and VASP's mean charges of an element differed by 0.01 e in the median, and by about 0.3 e at most, in perchlorates, where our DFT code's match a calculation with all the electrons."}, "notes": ["Sites are numbered by element in the order of the structure's list, and are given only where an element's atoms differ by 0.05 e or more.", "A Bader charge is not an oxidation state: in a salt it's usually smaller, and in an alloy it also counts how the atoms share the space.", "Our own script averages the atoms' charges, and gives any maximum of the density on a bond between two like atoms of a non-metal or metalloid to those atoms.", "The remaining notes are on the crystal's structure and ground state.", "The gap in r²SCAN+rVV10 is typically 20 to 30% too narrow, by our tests."], "values": {"mean_charges_e": {"Ba": 1.65, "C": 0.82, "O": -1.25, "N": -1.29, "H": 0.58, "S": -0.18}, "charges_of_unlike_sites_e": {"N1": -1.28, "N2": -1.33, "N3": -1.27, "H1": 0.63, "H2": 0.6, "H3": 0.59, "H4": 0.6, "H5": 0.59, "H6": 0.6, "H7": 0.48}, "mean_basin_volumes_Å3": {"Ba": 24.9, "C": 7.2, "O": 17.2, "N": 14.5, "H": 2.2, "S": 29.0}}, "structure": {"cell": {"a": 8.494, "b": 17.15, "c": 6.726, "beta": 93.37}, "sites": [["Ba", "4e", 0.0719, 0.1505, 0.4822], ["C", "4e", 0.2786, 0.5615, 0.8423], ["C", "4e", 0.4281, 0.6419, 0.0512], ["C", "4e", 0.4468, 0.0797, 0.6983], ["O", "4e", 0.0832, 0.7211, 0.6867], ["O", "4e", 0.1135, 0.6241, 0.3792], ["O", "4e", 0.2112, 0.2089, 0.1285], ["N", "4e", 0.2844, 0.6127, 0.9901], ["N", "4e", 0.4121, 0.5451, 0.7474], ["N", "4e", 0.4361, 0.1259, 0.5384], ["H", "4e", 0.0944, 0.6839, 0.5757], ["H", "4e", 0.1192, 0.5742, 0.4494], ["H", "4e", 0.1913, 0.7392, 0.72], ["H", "4e", 0.2215, 0.6355, 0.3419], ["H", "4e", 0.2161, 0.1668, 0.0313], ["H", "4e", 0.3245, 0.2148, 0.1719], ["H", "4e", 0.4024, 0.5086, 0.6265], ["S", "4e", 0.1072, 0.517, 0.7623], ["S", "4e", 0.2913, 0.0603, 0.8383], ["S", "4e", 0.4336, 0.7022, 0.2538]], "relaxed_in": "r²SCAN+rVV10", "starting_structure": "a measured one from the Crystallography Open Database"}, "ground_state": {"method": "r²SCAN+rVV10", "program": "our DFT code", "energy_above_hull_meV_per_atom": 86, "magnetic_order": "none"}, "run_times": {"this_property": ["Our DFT code, r²SCAN+rVV10 single point with Bader charges (80 atoms, 48 k-points): 60 s on 16 vCPUs (AMD EPYC)."]}}